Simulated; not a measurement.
{"defect": "C in place of Al", "place": "0.1 Å into the amorphous Al₂O₃ from interface 2, amorphous InGaZnO₄ over amorphous Al₂O₃", "stack": "amorphous Al₂O₃ on amorphous InGaZnO₄", "series": ["an impurity on one Al site of amorphous Al₂O₃ (at atom Al181) in a stack of amorphous Al₂O₃ on amorphous InGaZnO₄, by its element"], "model": "The clean cell has 270 atoms and is 11.0 × 11.0 Å in the plane. It repeats 14 Å of amorphous InGaZnO₄ and 11 Å of amorphous Al₂O₃, with no vacuum. The periodic stack has 14 Å of amorphous InGaZnO₄ and 11 Å of amorphous Al₂O₃, with two abrupt interfaces and no hydrogen. Both glasses were melted and quenched together, with walls to keep their cations from mixing, on the learned potential NEP89, and then annealed on the learned potential PET-MAD, while a restraint kept the layers from polarising along the normal. This one was chosen from 8 that r²SCAN relaxed, by their energies, gaps, built-in fields and odd coordinations. r²SCAN aged it by keeping whichever of 630 local disturbances lowered it, and relaxed its atoms and its period at a fixed area. The disorder of so small a cell leaves a built-in field of about 0.4 V/nm in the amorphous InGaZnO₄, in r²SCAN. It is one model of many possible local structures.", "method": "Plane-wave PAW DFT in our DFT code, with waves that fade out about a cutoff of 510 eV and end at 561, the one k-point (¼, ¼, ¼) and 0.01 eV of Gaussian smearing. The meta-GGA r²SCAN and the screened hybrid HSE06 each relaxed all the atoms, at a fixed lattice. The learned potential PET-MAD, which knows no charge, relaxed 92 starts near this site and proposed 24 forms. Rough neutral single points, and then the relaxed states' orbitals, suggested which charges could be stable with the Fermi level between about -0.1 and 4.2 eV on HSE06's scale below. No charge past ±4 was tried, nor past ±2 in a cell that differs from the clean one only by an O atom or an added H. r²SCAN relaxed the likeliest forms, and some that were built by rule, with the charge +1 or 0. In each charge that it held, it also relaxed any new form among the lowest two that another learned potential found from those forms and 32 or more distortions. That search had two rounds, whose starts and forms are counted together, repeats included. The second had more and other distortions, and handed up to twice as many forms to r²SCAN. HSE06 relaxed the lowest of them and further starts, with the charge +1. Each charge's lowest state was then solved again, in every functional, with a free spin and a search for lower electronic states. A charge counts only if it stays at the defect. Its periodic images are removed by this study's own solution of Komsa and Pasquarello's model, with a Gaussian charge and a fitted dipole between layers of calculated permittivity, lined up at the far atoms. As a check, HSE06 relaxed each state again in a cell of twice the area, without that search. A layer's band edges are calculated apart, in the same functional on a k-mesh, and lined up by the potential at its inner atoms. They are the bulk material's, and lack a thin layer's confinement, though a monolayer's are those of the lone sheet. A crystal's have r²SCAN's shift from spin–orbit coupling, which nothing else has, and a glass's lie in the tails of its bands. No energy has vibrations or temperature.", "known_errors": "Against 10 measured levels of dangling bonds at Si and SiC under SiO₂, HSE06 was 0.58 eV off on average (28% of the gap). That failed our check, as it did no better between like cases than predicting no change. On Si its +1/0 levels were on average 0.31 eV too low (28%), and its 0/−1 levels 0.13 eV too high (12%). On SiC those of a C adatom over a second-layer C, which may not be the measured centre, were 2.01 eV too high (62%). Against 46 measured levels of main-group defects in bulk crystals, placed in the middle of such stacks' channels, HSE06 gave a value for 43, and was 0.13 eV off on average (7% of the gap). That missed our marks, but beat predicting no change between like cases. Against 24 measured levels of transition metals placed likewise, HSE06 was 0.18 eV off on average (13% of the gap). That passed our check. Against 9 measured levels in insulators, which are less surely assigned, HSE06 gave a value for 7, and was 0.54 eV off on average (8% of the insulator's calculated gap), mostly too low. That missed our marks, but beat predicting no change between like cases. Against 36 measured valence offsets at insulators, HSE06 was 0.73 eV off on average (36% of their size), mostly too low. That missed our marks, but beat predicting no change between like cases. HSE06's isotropic hyperfine couplings were a median of 22% from 9 measured ones. That missed our marks, but beat predicting no change between like cases. This stack's HSE06 barrier for holes from amorphous InGaZnO₄ into amorphous Al₂O₃, as a mean over its interfaces, is 1.21 eV (127%) under one laboratory's measurement, and has the opposite sign, so which side's band edge is the higher is probably wrong here. A 4×4 k-mesh moved r²SCAN's formation energies of seven defects by up to 0.03 eV (about 1%) in a stack on Si that is 12 Å wide, and a Si vacancy's by 0.18 eV (about 5%) in one of 11 Å. The search for forms had one round unless the method says two, and it can miss a lower one, above all in a glass. After one round, a harder search put some charge over 0.1 eV lower in r²SCAN in 18 of 70 random defects, by 0.55 eV on average (19% of those formation energies) and up to 1.3. After two, a third round did so in 8 of 50 others, by 0.47 eV on average (23% of those formation energies) and up to 1.0. A state with fewer than two unpaired electrons had our DFT code's light search for lower electronic states, and its standard one lowered none of 180 such states. In 139 defects, VASP's r²SCAN levels on the same structures differed by 0.02 eV on average (0.8% of the first layer's HSE06 gap).", "notes": ["In HSE06 these atoms have left their sites in the clean stack, by up to 1.5 Å: in charge +1, Zn46. The energies and levels of such a charge include that rearrangement.", "In HSE06's charge +1 the atoms that have moved or rebonded reach nearly or right across the cell, so that form may need its own periodic images. ", "Other charges were tried only in r²SCAN, which gave none that HSE06 took up. This cell can't show a shallow level.", "The defect may have further levels in its own layer's wider gap, since a charge whose orbital lies in the bands of amorphous InGaZnO₄ can't be kept on it here.", "In HSE06 the valence band of amorphous Al₂O₃ reaches into the gap of amorphous InGaZnO₄, to 0.13 eV, so a level or a Fermi level under that lies in that band."], "conventions": "Edges, levels and orbitals count from each functional's own valence edge of amorphous InGaZnO₄, where that layer comes nearest to the defect. A formation energy has the Fermi level there, and exchanges atoms with graphite and fcc Al. A solid element has its r²SCAN structure, a dense k-mesh, and no spin unless it's Cr, Mn, Fe, Co or Ni. A hybrid's energy for a metal is a doubtful zero, as the program often warned there of an unstable state, and its search lowered Co and Ni by 0.1 to 0.3 eV an atom. Atoms keep their numbers in the clean stack. The near atoms' places count from the defect's centre, with z across the layers. Each is at its periodic image nearest that, so a bond may cross the cell's edge. An IAO charge is an atom's charge in our DFT code's intrinsic atomic orbitals.", "the_site_in_the_clean_stack_in_HSE06": {"atoms": [{"atom": "Al181", "bonds_angstrom": ["O 1.728", "O 1.745", "O 1.775", "O 1.779"], "bond_angles_degrees": [103.2, 106.9, 107.5, 108.1, 113.4, 117.9], "iao_charge": 1.31}]}, "band_edges_eV": {"HSE06": {"amorphous InGaZnO₄": {"valence": 0.0, "conduction": 2.62}, "amorphous Al₂O₃": {"valence": 0.13, "conduction": 5.57}}, "HISS": {"amorphous InGaZnO₄": {"valence": 0.0, "conduction": 3.55}, "amorphous Al₂O₃": {"valence": 0.07, "conduction": 6.57}}, "TASK": {"amorphous InGaZnO₄": {"valence": 0.0, "conduction": 2.47}, "amorphous Al₂O₃": {"valence": 0.03, "conduction": 6.15}}, "r²SCAN": {"amorphous InGaZnO₄": {"valence": 0.0, "conduction": 1.51}, "amorphous Al₂O₃": {"valence": 0.1, "conduction": 4.48}}}, "lowest held charges as the Fermi level rises through the gap of amorphous InGaZnO₄": {"HSE06": ["+1"], "HISS": ["+1"], "TASK": ["+1"], "r²SCAN": ["+1"]}, "charge_states": [{"charge": "+1", "formation_energy_eV": {"HSE06": 2.74, "HISS": 2.53, "r²SCAN": 4.0}, "in_HSE06": {"net_spin_moment_mu_B": 0, "atoms": [{"atom": "C271", "bonds_angstrom": {"O135": 1.267, "O114": 1.275, "O208": 1.289}, "bond_angles_degrees": [118.0, 119.1, 122.9], "iao_charge": 0.76}, {"atom": "Ga5", "bonds_angstrom": {"O257": 1.819, "O89": 1.88, "O121": 1.894, "O96": 1.932}, "bond_angles_degrees": [86.8, 103.9, 104.1, 105.4, 121.0, 129.0], "iao_charge": 1.1, "iao_charge_in_the_clean_stack": 1.09}, {"atom": "O135", "bonds_angstrom": {"C271": 1.267, "In32": 2.246}, "bond_angles_degrees": [115.7], "iao_charge": -0.55, "iao_charge_in_the_clean_stack": -0.86}, {"atom": "Ga9", "bonds_angstrom": {"O93": 1.851, "O97": 1.856, "O128": 1.891, "O89": 1.902}, "bond_angles_degrees": [88.5, 97.9, 100.4, 112.7, 115.0, 139.8], "iao_charge": 1.08, "iao_charge_in_the_clean_stack": 1.07}, {"atom": "O92", "bonds_angstrom": {"Al187": 1.775, "Al143": 1.894, "Zn46": 1.947}, "bond_angles_degrees": [113.1, 113.6, 122.6], "iao_charge": -0.96, "iao_charge_in_the_clean_stack": -0.93}, {"atom": "Ga17", "bonds_angstrom": {"O64": 1.801, "O243": 1.841, "O95": 1.851, "O238": 1.935}, "bond_angles_degrees": [90.1, 95.0, 113.2, 113.6, 117.9, 121.8], "iao_charge": 1.06, "iao_charge_in_the_clean_stack": 1.06}, {"atom": "O131", "bonds_angstrom": {"Zn45": 1.907, "Ga19": 1.911, "Zn46": 2.104, "In22": 2.147}, "bond_angles_degrees": [91.7, 93.0, 98.3, 99.7, 120.0, 138.8], "iao_charge": -1.03, "iao_charge_in_the_clean_stack": -0.95}, {"atom": "In26", "bonds_angstrom": {"O80": 2.059, "O93": 2.06, "O69": 2.133, "O198": 2.194, "O214": 2.402}, "iao_charge": 1.22, "iao_charge_in_the_clean_stack": 1.21}], "new_bonds_angstrom": {"Zn46–O77": 1.99, "Zn46–O128": 1.96, "Zn46–O131": 2.1, "O82–Al176": 2.09, "O114–C271": 1.28, "O123–Al166": 1.81, "O135–C271": 1.27, "Al158–O194": 2.17, "Al187–O249": 1.85, "O208–C271": 1.29}, "broken_bonds_angstrom": {"Ga5–O135": 2.76, "Ga9–O92": 2.51, "Ga17–O131": 3.11, "In26–O76": 2.68, "In30–O242": 3.17, "Zn46–O65": 3.08, "Zn46–O114": 3.28, "Zn46–O136": 3.41, "O82–Al149": 2.68, "O89–Al143": 2.88, "O97–Al187": 2.95, "O123–Al142": 2.73, "Al159–O249": 2.42, "Al165–O222": 2.84, "Al166–O208": 3.26}, "largest_move_of_a_host_atom_angstrom": {"within 5 Å": 1.56, "beyond": 0.76}, "included_correction_for_periodic_images_eV": -0.06, "near_atoms_angstrom": {"C271": [0.0, 0.0, 0.0], "O135": [-0.4, -0.91, 0.79], "O114": [1.15, 0.54, 0.09], "O208": [-0.81, 0.4, -0.91], "Al185": [-0.85, 1.98, -1.75], "O194": [1.45, -1.41, -2.17], "In32": [-2.62, -1.1, 1.02], "In28": [3.04, 0.28, 0.98], "O136": [-1.19, 3.05, -0.41], "O249": [0.85, 2.16, -2.39], "Al160": [0.41, -2.82, -1.98], "O73": [-1.28, -2.56, -1.97], "Al158": [1.38, 0.48, -3.23], "O109": [-3.01, 1.03, 1.61], "O65": [-0.82, 2.46, 2.59], "O209": [-3.55, -0.99, -0.87], "O89": [0.65, -3.71, -0.36], "Ga5": [-0.53, -3.65, 1.1], "O257": [-2.3, -3.22, 1.13], "O214": [3.99, -1.04, -0.32], "Zn46": [1.74, 3.55, 1.27], "O121": [0.09, -3.17, 2.83], "Al187": [2.11, 3.4, -1.82], "O92": [1.24, 4.2, -0.5], "O93": [2.94, -3.24, 1.23], "In22": [0.88, 2.15, 4.03], "Al143": [-0.58, 4.7, -0.62], "Ga19": [-0.77, 4.28, 2.49], "O80": [-4.86, -0.94, 1.2], "Ga9": [2.24, -4.6, 0.19], "O131": [1.01, 4.1, 3.16], "O96": [-0.47, 5.42, 1.1], "In26": [4.88, -2.57, 1.3], "O97": [3.07, -4.84, -1.45], "O128": [2.82, 5.16, 1.49], "O69": [-5.12, -3.58, -0.29], "O238": [-1.7, 4.96, 3.96], "O64": [0.29, 3.27, 5.82], "Zn45": [2.52, 5.21, 3.52], "O198": [-5.2, -4.32, 2.26], "O243": [-0.08, -4.58, 5.51], "Ga17": [-0.77, 4.72, 5.64], "O95": [-2.31, 4.63, 6.66]}}, "higher_forms_without_the_electronic_search": {"r²SCAN": [{"eV_higher": 0.28, "net_spin_moment_mu_B": 0, "new_bonds_angstrom": {"In33–O242": 2.47, "Zn46–O77": 1.97, "Zn46–O128": 1.98, "Zn46–O131": 2.1, "O82–Al176": 2.17, "O114–C271": 1.27, "O135–C271": 1.25, "Al187–O249": 1.97, "O208–C271": 1.36}, "broken_bonds_angstrom": {"Ga5–O135": 3.06, "Ga17–O131": 3.14, "In30–O242": 3.14, "Zn46–O65": 3.09, "Zn46–O114": 3.04, "Zn46–O136": 3.31, "Zn57–O100": 2.46, "O82–Al149": 2.63, "O97–Al187": 2.46}}, {"eV_higher": 0.38, "net_spin_moment_mu_B": 0, "new_bonds_angstrom": {"Zn46–O77": 2.01, "Zn46–O128": 2.09, "O82–Al176": 2.12, "O114–C271": 1.3, "O123–Al166": 1.81, "O135–C271": 1.27, "Al158–O194": 2.17, "Al170–O222": 2.17, "Al187–O249": 1.85, "O208–C271": 1.29}, "broken_bonds_angstrom": {"Ga5–O135": 2.77, "Zn46–O114": 2.69, "Zn46–O136": 3.06, "O82–Al149": 2.62, "O89–Al143": 2.86, "O97–Al187": 2.9, "O123–Al142": 2.73, "Al159–O249": 2.46, "Al165–O222": 2.86, "Al166–O208": 3.31}}, {"eV_higher": 0.59, "net_spin_moment_mu_B": 0, "new_bonds_angstrom": {"In33–O242": 2.46, "Zn46–O77": 1.98, "Zn46–O128": 1.98, "Zn46–O131": 2.09, "O82–Al176": 2.17, "O114–C271": 1.26, "O135–C271": 1.26, "Al187–O249": 1.91, "O194–C271": 1.35}, "broken_bonds_angstrom": {"Ga17–O131": 3.15, "In30–O242": 3.1, "In32–O135": 2.64, "Zn46–O65": 3.06, "Zn46–O114": 3.62, "Zn46–O136": 3.39, "O82–Al149": 2.62, "O97–Al187": 2.61}}, {"eV_higher": 0.69, "net_spin_moment_mu_B": 0, "new_bonds_angstrom": {"Zn46–O77": 2.14, "O86–Al185": 2.21, "O114–C271": 1.31, "O135–C271": 1.24, "O208–C271": 1.34}, "broken_bonds_angstrom": {"Ga5–O135": 3.11}}, {"eV_higher": 1.19, "net_spin_moment_mu_B": 0, "new_bonds_angstrom": {"O114–C271": 1.39, "O135–C271": 1.3, "O194–C271": 1.58, "O208–C271": 1.46}, "broken_bonds_angstrom": {"Ga5–O135": 2.7, "O89–Al143": 2.51}}]}}], "to_add_to_HSE06's_formation_energies_eV": {"with Al from amorphous Al₂O₃ that is in equilibrium with the element O": -7.49}, "charges_tried_and_not_held": {"r²SCAN": {"0": "an electron lay in the stack's own empty states, wholly or in part"}}, "agreement_of_the_functionals": {"formation_energies_of_one_sign": "1 of 1"}, "run_times": ["r²SCAN relaxation in our DFT code, 8 runs (270 atoms): 71 to 888 s each on 16 vCPUs (AMD EPYC, Intel Xeon, Intel Xeon 6975P-C).", "search of the defect's forms with the learned potential PET-MAD, 2 runs (270 atoms): 669 to 856 s each on 16 vCPUs (AMD EPYC).", "r²SCAN single point with a search for lower states in our DFT code, 2 runs (270 atoms): 135 to 180 s each on 16 vCPUs (AMD EPYC).", "r²SCAN rough single points on the proposed forms in our DFT code, 7 runs (270 atoms): 30 to 385 s each on 16 vCPUs (AMD EPYC, Intel Xeon, Intel Xeon 6975P-C).", "relaxations with a learned potential, and not DFT, 2 runs (270 atoms): 8 to 9 s each on one shared H100.", "r²SCAN relaxation in our DFT code, 8 runs (270 atoms): 14 to 19 s each on one H100.", "r²SCAN single point with a search for lower states in our DFT code (270 atoms): 13 s on one H100.", "HSE06 relaxation in our DFT code (270 atoms): 19 s on one H200.", "HSE06 single point with a search for lower states in our DFT code (270 atoms): 35 s on one H200.", "HSE06 relaxation in our DFT code, 2 runs (270 to 540 atoms): 19 to 55 s each on one H100.", "HSE06 single point with a search for lower states in our DFT code (270 atoms): 38 s on one H100.", "HISS single point with a search for lower states in our DFT code, 2 runs (270 atoms): 54 to 63 s each on one H100.", "TASK single point with a search for lower states in our DFT code (270 atoms): 13 s on one H100.", "TASK single point with a search for lower states in our DFT code (270 atoms): 129 s on 16 vCPUs (AMD EPYC).", "HSE06 relaxation in our DFT code (540 atoms): 555 s on 60 vCPUs (Intel Xeon)."]}